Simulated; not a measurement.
{"formula": "C10H10N2", "space_group": "Fdd2", "property": "relaxed structure and formation energy", "method": {"name": "r²SCAN+rVV10", "program": "dft", "known_error": "On molecular and organic crystals with hydrogen in our tests, none with a Hubbard U, it put 14 formation energies 0.1 eV per atom below their measured enthalpies, and made volumes 5% too small, on average. Its competing phases and elements may have used any of our builds. Put on one zero, their energies agreed within 0.13 meV per atom in nine of ten, but about one magnetic run in fifty ended in another state."}, "notes": ["The hull is built from a list of measured and predicted phases of these elements, in the same method. Most of those were relaxed by a learned potential and then loosely by DFT, which in a few left the potential's cell as it was.", "The formation energy leaves out zero-point energy, which matters with so much hydrogen.", "The cohesive energy is relative to free atoms, and not to free molecules.", "An organic compound can lie far above the hull and still keep, since its bonds change only over high barriers.", "The groups are judged by their atoms' distances, and leave out bonds to metals.", "A label such as C1 counts that element's sites, in the structure's order.", "The formation energy is relative to graphite, H₂ molecules and N₂ molecules.", "Our list of phases has no other structure of this formula, so none was compared.", "In a crystal of molecules, the gap in r²SCAN+rVV10 was typically 35 to 45% narrower than by G₀W₀ in our tests."], "structure": {"cell": {"a": 13.01, "b": 19.165, "c": 6.258}, "sites": [["C", "8a", 0, 0, 0], ["C", "8a", 0, 0, 0.2273], ["C", "16b", 0.011, 0.0644, 0.3342], ["C", "16b", 0.0202, 0.1194, 0.9887], ["C", "16b", 0.0205, 0.1238, 0.2147], ["C", "16b", 0.0273, 0.185, 0.8602], ["H", "16b", 0.0118, 0.0652, 0.5081], ["H", "16b", 0.0288, 0.1744, 0.2897], ["H", "16b", 0.0449, 0.2861, 0.3758], ["H", "16b", 0.0397, 0.1733, 0.6918], ["H", "16b", 0.0893, 0.2185, 0.9186], ["N", "16b", 0.011, 0.0596, 0.8849]], "relaxed_in": "r²SCAN+rVV10", "before_relaxation": {"source": "a measured one from the Crystallography Open Database", "space_group": "Fdd2", "cell": {"a": 13.398, "b": 19.349, "c": 6.309}, "sites": [["C", "8a", 0, 0, 0], ["C", "8a", 0, 0, 0.2248], ["C", "16b", 0.0117, 0.0639, 0.3316], ["C", "16b", 0.0198, 0.1185, 0.9877], ["C", "16b", 0.0214, 0.1227, 0.2132], ["C", "16b", 0.0272, 0.1836, 0.8593], ["H", "16b", 0.0129, 0.0658, 0.4788], ["H", "16b", 0.0289, 0.1653, 0.2795], ["H", "16b", 0.0338, 0.2906, 0.3724], ["H", "16b", 0.0381, 0.1721, 0.7131], ["H", "16b", 0.0819, 0.211, 0.9102], ["N", "16b", 0.0102, 0.0593, 0.8844]]}}, "values": {"formation_energy_eV_per_atom": -0.044, "energy_above_hull_meV_per_atom": 147, "cohesive_energy_eV_per_atom": 5.05, "band_gap_eV": 3.09, "gap_is_direct": false, "least_direct_gap_eV": 3.24, "density_g_per_cm3": 1.35, "volume_Å3_per_atom": 8.87, "magnetic_order": "none", "covalent_groups_of_non_metals_per_formula_unit": {"C10H10N2": 1}, "dimensions_of_bonding": 0, "is_polar": true, "nearest_neighbours_Å": {"C–H": 1.08, "C–N": 1.32, "C–C": 1.37}, "neighbours": {"C1": "2 N at 1.36 Å and 1 C at 1.42 Å", "C2": "3 C (2 at 1.41 and 1 at 1.42 Å)", "C3 and C5": "1 H at 1.08 to 1.09 Å and 2 C at 1.37 to 1.42 Å (C–C–C 119 to 120°)", "C4": "1 N at 1.32 Å and 2 C at 1.42 and 1.50 Å", "C6": "3 H at 1.09 Å and 1 C at 1.50 Å", "H1, H2, H3, H4 and H5": "1 C at 1.08 to 1.09 Å", "N": "2 C at 1.32 and 1.36 Å (119° apart)"}, "lowest_mixture_of_other_formulas": [{"formula": "C", "share_of_atoms": 0.409}, {"formula": "NH3", "space_group": "P2_13", "share_of_atoms": 0.364, "formation_energy_eV_per_atom": -0.365, "structure_is_from": "the Materials Project"}, {"formula": "CH4", "space_group": "I-43m", "share_of_atoms": 0.227, "formation_energy_eV_per_atom": -0.258, "structure_is_from": "the Materials Project"}], "energy_above_that_mixture_meV_per_atom": 147}, "measured": ["Measured at 100 K: a = 13.398 Å, b = 19.349 Å and c = 6.309 Å (Fun et al., Acta Crystallographica E, 2009; COD 2222565). The relaxed volume is 4.6% smaller. In the measured cell, the relaxed fractional coordinates put every atom but H within 0.03 Å of its measured place, and every H within 0.19 Å. A measured place of H is often rough, above all where it was found with X-rays, which hardly see H and put it too near the atom that it is bonded to.", "Measured: volume 9.29 Å³/atom (100 K, diffraction).", "Measured: volume 9.37 Å³/atom (120 K, diffraction)."], "notes_on_the_results": {"notes": ["DFT reaches this structure both by itself and after a learned potential has taken the relaxation's first steps. No distortion of lower symmetry was looked for, except any that an order of spins or orbitals brings, so the crystal may be unstable against one.", "The strongest bonds, judged by their lengths, form separate C₁₀H₁₀N₂ groups, and the shortest contact between those is H–H at 2.22 Å. Between atoms other than H it is C–C at 3.25 Å.", "No moments survive from a start with parallel spins.", "The band gap is indirect, from a point near k = (0.01, 0.01, 0.49) to Γ. The least direct gap lies at a point near k = (0.04, 0.02, 0.48). Here k is in the reciprocal axes of the conventional cell."]}, "run_times": {"relaxation_and_ground_state": ["The learned potential PET-MAD, first guess at the structure, which DFT may not use (44 atoms): 15 s on 4 vCPUs (AMD EPYC).", "r²SCAN+rVV10 single point, 2 runs (44 atoms, 24 k-points, spin-polarised): 11 to 16 s each on 16 vCPUs (Intel Xeon).", "r²SCAN+rVV10 relaxation, 5 runs (44 atoms): from 12 s (20 k-points, 5 steps) to 24 s (20 k-points, 10 steps) on 16 vCPUs (Intel Xeon), summing to 88 s.", "r²SCAN+rVV10 single point with band energies, 3 runs (44 atoms, 24 k-points): from 10 s (bands at 15 k-points) to 22 s (bands at 46 k-points) on 16 vCPUs (Intel Xeon), summing to 45 s.", "Together these used 44 vCPU-minutes."]}}